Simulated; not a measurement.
{"formula": "Pr2O2S", "space_group": "P-3m1", "property": "relaxed structure and formation energy", "method": {"name": "r²SCAN", "program": "our DFT code", "known_error": "On compounds of trivalent lanthanides with 4f in the core in our tests, it missed measured volumes by 1.5% and five formation enthalpies by 0.1 eV per atom on average. Its competing phases and elements may have used any of our builds. Put on one zero, their energies agreed within 0.13 meV per atom in nine of ten, but about one magnetic run in fifty ended in another state."}, "notes": ["A learned potential took the relaxation's first steps, and DFT finished it. No distortion of lower symmetry was looked for, except any that an order of spins or orbitals brings, so the crystal may be unstable against one.", "The hull is built from a list of measured and predicted phases of these elements, in the same method. Most of those were relaxed by a learned potential and then loosely by DFT, which in a few left the potential's cell as it was.", "The formation energy is relative to double hcp Pr, O₂ molecules and orthorhombic S₈.", "Pr is calculated as trivalent, with its 4f electrons held in the core, so their moment and levels are left out. Its PAW file is pslibrary's, regenerated with an added f projector that was set by agreement with VASP.", "Holding 4f in the core leaves false steps in formation energy from one lanthanide to the next. In our tests against measurement, and relative to La₂O₃, the sesquioxides in plain r²SCAN are bound too weakly by 0.4 eV for each Pr, 0.25 for Nd and 0.1 for Sm, and too strongly by up to 0.1 for Tb to Er and 0.2 for Tm. Gd's and Lu's, with 4f in the valence, are 0.15 and 0.2 too weak on that scale. The steps are smaller in alloys. The energy above the hull mostly cancels these steps. A frozen 4f shell overstates the lanthanides' contraction. In our r²SCAN tests against measured cells, insulators' volumes were typically 2% too large with Pr or Nd and 1 to 2% too small with Dy to Tm, against 0.5% too large with Y, La or Lu. Pr's filled 4f level can really lie above the anions' bands, and narrow the gap greatly. Pr₂O₃'s measured optical gap is 3.9 eV (quoted by Boust et al., arXiv:2110.00400), while in our test HSE06 gave 5.3 with Pr's 4f shell frozen.", "The gap in r²SCAN is usually too narrow, unless a real 4f level lies inside it."], "structure": {"cell": {"a": 4.014, "c": 6.896}, "sites": [["Pr", "2d", "1/3", "2/3", 0.2803], ["O", "2d", "1/3", "2/3", 0.629], ["S", "1a", 0, 0, 0]], "relaxed_in": "r²SCAN", "before_relaxation": {"source": "a calculated one from the Materials Project", "space_group": "P-3m1", "cell": {"a": 4.008, "c": 6.88}, "sites": [["Pr", "2d", "1/3", "2/3", 0.2802], ["O", "2d", "1/3", "2/3", 0.6293], ["S", "1a", 0, 0, 0]]}}, "values": {"formation_energy_eV_per_atom": -3.328, "energy_above_hull_meV_per_atom": 0, "band_gap_eV": 3.2, "gap_is_direct": false, "least_direct_gap_eV": 3.88, "density_g_per_cm3": 5.97, "volume_Å3_per_atom": 19.24, "magnetic_order_without_4f_moments": "none", "dimensions_of_bonding": 3, "is_polar": false, "nearest_neighbours_Å": {"Pr–O": 2.4, "Pr–S": 3.02}, "neighbours": {"Pr": "4 O at 2.40 Å and 3 S at 3.02 Å", "O": "4 Pr at 2.40 Å", "S": "6 Pr at 3.02 Å"}, "shortest_distances_of_other_pairs_Å": {"Pr–Pr": 3.81}, "lowest_mixture_of_other_formulas": [{"formula": "Pr2O3", "space_group": "Ia-3", "share_of_atoms": 0.5, "formation_energy_eV_per_atom": -3.548, "structure_is_from": "the Materials Project"}, {"formula": "Pr2OS2", "space_group": "P2_1/c", "share_of_atoms": 0.5, "formation_energy_eV_per_atom": -2.851, "structure_is_from": "the Materials Project"}], "energy_above_that_mixture_meV_per_atom": -128}, "measured": ["Measured: density 6.16 g/cm³ (hexagonal).", "Measured: density 6.21 g/cm³ (293 K).", "Measured: formation enthalpy -1743 kJ/mol (powder, average of compiled experimental values)."], "notes_on_the_results": {"notes": ["Through its 4 O and 3 S, Pr shares edges with 12 Pr, and corners with 3 Pr.", "Learned potentials relaxed some other structures of this formula and put them higher, and DFT didn't calculate them. The nearest is in space group I4/mmm, and is estimated to lie about 105 meV per atom higher.", "The relaxed crystal is itself among the listed phases, one from the Materials Project, and the Materials Project or the COD lists a sample in its space group.", "No moments survive from a start with parallel spins.", "The band gap is indirect, from A to K. The least direct gap lies at Γ."]}, "run_times": {"relaxation_and_ground_state": ["The learned potential PET-OMat, first guess at the structure, which DFT may not use (5 atoms): 9 s on 4 vCPUs (AMD EPYC).", "Our DFT code, r²SCAN single point, 2 runs (5 atoms): 5 s (450 k-points) and 6 s (144 k-points, spin-polarised) on 4 vCPUs (AMD EPYC).", "Our DFT code, r²SCAN relaxation (5 atoms, 144 k-points, 5 steps): 7 s on 4 vCPUs (AMD EPYC).", "Our DFT code, r²SCAN single point with band energies, 3 runs (5 atoms, 144 k-points): from 2 s (bands at 12 k-points) to 7 s (bands at 83 k-points) on 4 vCPUs (AMD EPYC), summing to 12 s.", "Together these used 2.6 vCPU-minutes."]}}